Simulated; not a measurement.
{"formula": "MgHf2Pt2", "space_group": "P4/mbm", "property": "surface energy and work function", "of": {"face": "(1 1 0)", "termination": "half a plane of Mg, with Hf at 0.92 Å beneath it as cut"}, "method": {"name": "r²SCAN on a slab", "program": "dft", "known_error": "In our r²SCAN tests, work functions were 0.2 eV too low on average and up to 0.7 (37 faces of 16 crystals), and five elements' mean surface energies within 21% of measurement; compounds' are untested."}, "notes": ["The surface stress is rough: in our test on one face of a metal, it went from 0.8 to 1.9 N/m with the mesh and the thickness.", "The cut leaves half of one plane on each side, and a face that ends in a whole plane can have very different values.", "The cut breaks 22.5 Mg–Hf (3.28 Å), 11.3 Hf–Pt (2.73 Å) and 11.3 Mg–Pt (2.96 Å) bonds per nm², for the two new faces together.", "The slab is bare and stoichiometric. A learned potential (PET-OMat) chose its cut and starting positions, from which r²SCAN relaxed it. A reconstruction may have been missed, and no other thickness was tried.", "The values leave out spin–orbit coupling."], "structure": {"cell": {"a": 7.583, "c": 3.314}, "sites": [["Mg", "2a", 0, 0, 0], ["Hf", "4h", 0.1642, 0.6642, 0.5], ["Pt", "4g", 0.3661, 0.8661, 0]], "relaxed_in": "r²SCAN", "starting_structure": "a calculated one, made by putting other elements into a structure from the Materials Project or the Crystallography Open Database and relaxing it with the learned potential PET-OMat", "slab": {"atoms": 30, "thickness_A": 16.1, "surface_cell": {"a": 3.31, "b": 10.72, "gamma": 90.0}}}, "values": {"surface_energy_J_per_m2": 1.82, "work_function_eV": 4.03, "tensile_surface_stress_averaged_over_directions_N_per_m": 0.8, "outer_atoms_move_out_from_slab_middle_A": {"Mg": -0.1}}, "ground_state": {"method": "r²SCAN", "program": "dft", "energy_above_hull_meV_per_atom": 42, "magnetic_order": "none"}, "notes_on_the_results": {"notes": ["Another cut of this face gives 1.86 J/m², as the mean of its two sides."]}, "run_times": {"this_property": ["The learned potential PET-OMat, first guess at the structure, which DFT may not use (10 atoms): 9 s on 4 vCPUs (AMD EPYC).", "The learned potential PET-OMat, screening and relaxations of candidate slabs, 3 runs (at most 112 atoms): from 35 s (1 face) to 2.6 min (9 faces) on 16 vCPUs, summing to 4.5 min.", "r²SCAN relaxation in a fixed cell, 5 runs (cell with vacuum): from 6.3 min (20 atoms, 55 k-points, 5 steps) to 24 min (50 atoms, 20 k-points, 7 steps) on 16 vCPUs (AMD EPYC), summing to 75 min.", "r²SCAN single point, 9 runs: from 40 s (10 atoms, 1,224 k-points) to 6.4 min (50 atoms, 48 k-points, cell with vacuum) on 16 vCPUs, summing to 28 min.", "Together these used 29 vCPU-hours.", "These runs were for 5 cuts of its faces together."]}}